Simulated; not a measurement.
{"formula": "NdGa2", "space_group": "P6/mmm", "property": "optical response and colour of a metal", "method": {"name": "r²SCAN", "program": "our DFT code", "known_error": "In our tests on 21 metals, its reflectance near 633 nm missed the measured one by 4 percentage points in the median, but by 19 to 28 in copper, TiN and AuAl₂, and in an earlier test by 38 in VN."}, "notes": ["The spectrum is that of independent particles, without local fields or spin–orbit coupling. The free electrons' damping isn't calculated, but taken as 0.1 eV. The transitions between bands are smeared by 0.1 eV, and their lifetimes, which would smooth peaks and dips, are left out.", "A reflectance is a flat surface's at normal incidence, and the colour is that of its mirror reflection in daylight. They and ε are means over polarisations. The film is free-standing and has that mean ε, and the sunlight is AM1.5G. The sphere is far smaller than the wavelength, and a value for a range is a mean over photon energy. The dip is the lowest clear local minimum from 390 to 750 nm, and its place is only rough.", "The 4f electrons of Nd are held in the core, so every transition from or to them is missing.", "The lowest plasmon is taken as the first energy at which ε₁ rises through zero with an ε₂ under 2, or under 5 if that zero is sharp. The strongest peak of energy loss can lie far higher. Over 8 eV ε₁ often grazes zero, so the plasmon can be many eV wide, and another zero could have counted. Its energy hasn't been tested against measurement.", "The remaining notes are on the crystal's structure and ground state.", "Nd is calculated as trivalent, with its 4f electrons held in the core, so their moment and levels are left out. Its PAW file is pslibrary's, regenerated with an added f projector that was set by agreement with VASP."], "values": {"unscreened_plasma_energy_of_free_electrons_eV": 4.49, "least_unscreened_plasma_energy_over_polarisations_eV": 4.01, "polarisation_of_plasmon_and_onset": "across c", "lowest_plasmon_eV": 13.65, "interband_onset_eV": null, "reflectance_percent": {"450 nm": 44, "550 nm": 48, "633 nm": 36, "650 nm": 36}, "permittivity_at_633_nm": {"ε1": 11, "ε2": 8.5}, "dip_in_reflectance": {"wavelength_nm": 650, "reflectance_percent": 36}, "interband_ε2": {"0.5 eV": 8.2, "0.75 eV": 7.4, "1 eV": 11, "1.25 eV": 14, "1.5 eV": 21, "2 eV": 9.8, "3 eV": 14, "5 eV": 9.2}, "colour_CIELAB": {"L*": 73, "a*": -8, "b*": 1, "C*": 8}, "sunlight_absorbed_by_an_opaque_piece_percent": 51, "daylight_through_a_10_nm_film_percent": 26, "width_of_hyperbolic_range_eV": 0.0, "absorption_of_a_small_sphere_in_water_um2_per_um3": {"400 to 700 nm": 13, "700 to 1350 nm": 6.6}, "mean_interband_ε2_from_800_to_2500_nm": 12}, "structure": {"cell": {"a": 4.242, "c": 4.323}, "sites": [["Nd", "1a", 0, 0, 0], ["Ga", "2d", "1/3", "2/3", 0.5]], "relaxed_in": "r²SCAN", "starting_structure": "a measured one from the Crystallography Open Database"}, "ground_state": {"method": "r²SCAN", "program": "our DFT code", "energy_above_hull_meV_per_atom": 0, "magnetic_order_without_4f_moments": "none"}, "notes_on_the_results": {"notes": ["The free electrons' plasma energy is 4.49 eV (4.7 across c and 4.0 along c). The plasmon is given for light polarised across c, where the crystal conducts best. That polarisation's ε₁ first rises through zero at 0.91 eV, but with an ε₂ of 13 that is too damped to count as a plasmon. The lowest zero that is sharp, or has little loss, is the plasmon at 13.65 eV.", "Up to 8 eV, the mean ε₂ of the transitions between bands has local peaks of 22 at 1.5 eV, 19 at 2.3 eV and 17 at 3.4 eV. For light polarised across c, the ε₂ of the transitions between bands is already over 1 at 0.3 eV, the lowest energy that is looked at, so no onset is given. A clear window, in which it stays under 1 just above the plasmon, is looked for only where the plasmon lies under 5 eV.", "At 633 nm, by axis, ε is 5.2 + 8.1i across c and 22 + 9.4i along c. Depending on the polarisation, it reflects 32% across c and 44% along c, a contrast of 12 points.", "Between 0.5 and 5 eV, a small sphere of it in water absorbs with its most prominent peak at 1.84 eV, where its cross-section for each volume is 14 μm² per μm³ and ε is −1.2 + 9.1i for the polarisation that absorbs most. By 5 eV that cross-section has risen further, to 58. The sphere's plasmon needs ε₁ near −3.5 and a small ε₂.", "From 3.54 eV to 3.98 eV, ε₁ is negative for one polarisation and positive for another, and that is the widest of several such stretches. But to count as hyperbolic it has to be larger in size than ε₂ in both, and no such range is 0.05 eV wide. Within that stretch it comes nearest at 3.88 eV, where ε is −2.6 + 15i across c and 2.6 + 14i along c."]}, "run_times": {"this_property": ["Our DFT code, r²SCAN single point with independent-particle optics (3 atoms, 10×10×10 k-mesh, 25 empty bands): 3.5 min on 4 vCPUs (AMD EPYC)."]}}